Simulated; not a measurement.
{"property": "capture of carriers at a defect's level", "host": "monoclinic HfO₂", "formula": "HfO2", "space_group": "P2_1/c", "defect": "Mg on a site of Hf next to Sc on a site of Hf", "symbol": "Mg_Hf–Sc_Hf", "level": "(0/-1)", "series": ["Capture at the levels of Mg_Hf–Sc_Hf in monoclinic HfO₂", "Capture at the (0/-1) level of Mg_Hf in monoclinic HfO₂, alone and with a neighbouring defect", "Capture at the (0/-1) level of Sc_Hf in monoclinic HfO₂, alone and with a neighbouring defect"], "method": "Every value is calculated by DFT, and not measured, in our plane-wave PAW DFT code. Each is under its method's name: the screened hybrid HSE06; DD-r²SCAN, which is r²SCAN with a share of 1/ε∞ = 0.22 of unscreened exact exchange; the middle-range hybrid HISS; or plain r²SCAN, whose gap is too narrow. The cell has 144 sites, on r²SCAN's lattice, with one mean-value k-point and smooth cutoffs centred on 510 eV (HSE06 and HISS) and 540 eV (DD-r²SCAN and r²SCAN). Each charge's start came from a search of many sites, shapes and spins in r²SCAN and HSE06, on an earlier build. HSE06 relaxed those starts. To find two states that a downhill path joins, one charge's structure is then given the other charge and relaxed. Each method relaxed both states at those spins, and followed each along the line through the minima, with closed shells kept unpolarised. Lower electronic states were searched for at both minima's structures, and not at the other points. The points take a looser SCF tolerance than the default, which moved a test's energy by under 0.2 meV. Where the carrier leaves its orbital on the defect, the difference of the two curves is extended as a straight line. Levels have Kumagai and Oba's correction (Phys. Rev. B 89, 195205), and count from that method's own band edges. The ions beyond the cell are added, as a second vibration that a point charge displaces, to the relaxation energies, Huang–Rhys factors, light, barriers and cross-sections. Cross-sections follow Alkauskas, Yan and Van de Walle (Phys. Rev. B 90, 075202), on each method's anharmonic curves. All take HSE06's electron–phonon coupling with the bands within 26 meV of the edge, uncorrected for the cell's charge, and a point charge's Sommerfeld factor at HSE06's harmonic mean mass. That analysis is by our own code. There is no spin–orbit coupling, dispersion term, vibrational entropy or narrowing of the gap by vibrations.", "lab_check": {"result": "This kind missed most of the marks that were set before it was compared with measurements. Only its levels passed. The figures are HSE06's, mostly for Si, Ge and GaN, and no gate oxide or silicon nitride was checked.", "levels": "Passed in HSE06 and DD-r²SCAN, and missed in the other two. 55 of 57 were found, and missed by 0.13 eV on average (10% of the gap), and by up to 0.67. DD-r²SCAN's missed by 0.13, HISS's by 0.18 and r²SCAN's by 0.28. Differences within a host missed by 0.14 eV, which is 90% of their mean size, though those over 0.2 eV had the right sign in 93% of pairs. The only three in oxides (Ga₂O₃ and ZnO) were all about 0.4 eV too shallow (34 to 71% of their depth). HSE06's gaps of GaN and AlN are 8% too narrow, and the other hybrids' 5 to 16% too wide. Oxides' gaps may be further off.", "relaxation_energies": "Missed. 20 were too large by 0.17 eV on average (53% of the measured mean), as an offset and not a factor, and the other hybrids' were larger still. In GaN about 0.07 eV of that comes from how the measured ones are defined. Changes within a host were good to 28%, and those over 0.1 eV had the right sign in 96% of pairs. Ten phonon energies were 37% too low, largely as they leave out the ions beyond the cell.", "light": "Missed. All 16 energies were too low, by 0.45 eV on average (17%; DD-r²SCAN's missed by 12% and HISS's by 11%) and by up to 1.3 in ZnO, though changes over 0.2 eV within a host all had the right sign. Ten widths in GaN were within 11% on average, but their order was unreliable.", "cross_sections": "Missed badly. 30 of 44 got a value. The 16 that release under three times their relaxation energy were off by a median factor of 10, and by up to 10⁵. The other 14 were off by a median factor of about 6,000, and by up to 10¹⁰ or more, nearly all too low, as were all 7 at attractive centres.", "barriers": "Missed. The cross-sections' own had a value for only 11, which missed by 0.02 eV on average, or as much as their size. Of the 16 classical barriers on the curves, 8 were under 0.1 eV, and the rest were 0.12 to 2.3 eV. So a high barrier or a small cross-section here doesn't show that the real capture is slow."}, "known_error": "A random sample, of 69 levels of 25 defects, was repeated in HSE06 in a cell about twice as large, at one k-point. In gaps over 2 eV the levels moved by 0.3% of the gap on average, the relaxation energies by 1.5% of their mean and the barriers by 5% of theirs. In narrower gaps those were 1.3%, 7% and 27%, the last mostly in a few cases. Cross-sections typically moved under twofold, but at worst by over 10⁵ (in Ge). By the later, fuller set of those repeats, about one in nine distances between the minima, and one in seven Huang–Rhys factors, moved by 10% or more. Searching 26 crossings in all coordinates changed their barriers by about 20% of their mean, and lowered 5 by over 0.1 eV. In a small cell, VASP's HSE06 repeated 172 sums of the two relaxation energies to 0.3% of their mean in the wider gaps, and to 0.5% in the narrower. In one more it ended in another electronic state, and was 55% higher. A barrier that rests on an extended curve is rough. Searching 61 defects again, with three times the random moves, found a lower state at 7 of their 183 stable charges (4%).", "definitions": "Q is the mass-weighted distance along the straight line from the higher charge's minimum (x = 0) to the lower's (x = 1). A charge's relaxation energy is its energy at the other's structure above its own minimum. Its phonon energy is from the cell's curvature along Q about that minimum, and its Huang–Rhys factor counts the phonons in its relaxation. A barrier on the curves is the least classical energy at which the two states meet, with the carrier at its band's edge. Tunnelling or a crossing off the line can make a real activation energy far lower, and a repulsive centre's field adds to it. Marcus's is (released − λ)²/4λ, for the mean relaxation energy λ, where the two are within twofold. A capture is inverted if it releases more than the final charge's relaxation energy. Light's energies are vertical ones, between the level and that band's edge. They're given where they lie in the gap and both charges keep the carrier on the defect, and don't show that it glows. A width is at half height, for a Gaussian. It takes one vibration along the line for all those in the cell, and so is narrower than they would give wherever soft and stiff ones both take part. A cross-section is for direct capture by many phonons alone, into one final structure, and is the coefficient over √(3kT/m), with the density-of-states mass. It leaves out capture through excited or hydrogen-like states, other vibrations, Auger capture and light, so a real one can be far larger. The carrier is taken to be in its band, though many oxides trap holes by themselves. A host's atom between the sites, with an empty site beside it, has sometimes just swung aside by about 1 Å, with its bonds whole. A small v is a vacancy.", "notes_with_values_in_HSE06_unless_they_name_another_method": ["In this host HSE06 traps a hole with no defect, about 0.11 eV from its band's edge. So a defect binds one only by as much as its level is deeper than that.", "Some of these results are doubtful; see the notes after them."], "band_gap_eV": {"HSE06": 5.72, "DD-r²SCAN": 6.58, "HISS": 6.58, "r²SCAN": 4.59}, "level_above_valence_band_eV": {"HSE06": 1.0, "DD-r²SCAN": 1.38, "HISS": 1.43, "r²SCAN": 0.34}, "distance_between_the_minima_u½Å": {"HSE06": 3.34, "DD-r²SCAN": 3.37, "HISS": 3.43, "r²SCAN": 2.75}, "longest_move_of_an_atom_Å": {"HSE06": 0.19, "DD-r²SCAN": 0.2, "HISS": 0.2, "r²SCAN": 0.15}, "part_of_each_relaxation_energy_from_ions_beyond_the_cell_eV": 0.28, "states": [{"charge": 0, "net_spin_μB": 1, "structure_in_HSE06": "One O lies between the sites, with 1 O at 1.31 Å, 1 Mg at 2.28 Å and 1 Hf at 2.34 Å. One Mg lies 0.33 Å from a 7-fold site of Hf, with 7 O at 1.97 to 2.48 Å. One Sc lies on a 7-fold site of Hf, with 6 O at 2.06 to 2.25 Å. A 3-fold site of O is empty, 1.01 Å from the O, 2.32 Å from the Mg and 2.29 Å from the Sc.", "relaxation_is_a_rough_one_from_an_extended_curve_in": "HSE06, DD-r²SCAN, HISS and r²SCAN", "relaxation_energy_eV": {"HSE06": 1.17, "DD-r²SCAN": 1.29, "HISS": 1.55, "r²SCAN": 0.71}, "phonon_energy_meV": {"HSE06": 30, "DD-r²SCAN": 31, "HISS": 32, "r²SCAN": 24}, "Huang_Rhys_factor": {"HSE06": 33.0, "DD-r²SCAN": 36.0, "HISS": 42.0, "r²SCAN": 21.0}}, {"charge": -1, "net_spin_μB": 0, "structure_in_HSE06": "One Mg lies on a 7-fold site of Hf, with 7 O at 2.03 to 2.30 Å. One Sc lies on a 7-fold site of Hf, with 6 O at 2.07 to 2.25 Å. Those two atoms are 3.63 Å apart. Of the host's other atoms, these have drawn together: O–O from 2.79 to 1.46 Å.", "relaxation_energy_eV": {"HSE06": 1.55, "DD-r²SCAN": 1.63, "HISS": 1.74, "r²SCAN": 1.12}, "phonon_energy_meV": {"HSE06": 31, "DD-r²SCAN": 31, "HISS": 32, "r²SCAN": 30}, "Huang_Rhys_factor": {"HSE06": 45.0, "DD-r²SCAN": 47.0, "HISS": 49.0, "r²SCAN": 31.0}}], "electron_capture": {"reaction": "Mg_Hf–Sc_Hf(0) + e⁻ → Mg_Hf–Sc_Hf(-1)", "centre": "neutral", "energy_released_eV": {"HSE06": 4.72, "DD-r²SCAN": 5.2, "HISS": 5.14, "r²SCAN": 4.24}, "Marcus's_barrier_eV": {"HSE06": 2.08, "DD-r²SCAN": 2.4, "HISS": 1.87, "r²SCAN": "over 2.5"}, "emitted_light_eV": {"HSE06": 3.17, "DD-r²SCAN": 3.57, "HISS": 3.41, "r²SCAN": 3.13}, "its_width_at_0_K_eV": {"HSE06": 0.6, "DD-r²SCAN": 0.61, "HISS": 0.63, "r²SCAN": 0.56}, "doubts_on_the_cross_section": "In HSE06 the capture releases over three times its relaxation energy, where one vibration gives far too little, and other routes usually take over.", "direct_multiphonon_cross_section_at_300_K_cm²": {"HSE06": "under 1e-24", "DD-r²SCAN": "under 1e-24", "HISS": "under 1e-24", "r²SCAN": "under 1e-24"}, "in_HSE06": {"coupling_eV_per_u½Å": 0.0081, "coupling_taken_at": "Mg_Hf–Sc_Hf(0)", "Sommerfeld_factor_at_300_K": 1.0}}, "hole_capture": {"reaction": "Mg_Hf–Sc_Hf(-1) + h⁺ → Mg_Hf–Sc_Hf(0)", "centre": "attractive", "energy_released_eV": {"HSE06": 1.0, "DD-r²SCAN": 1.38, "HISS": 1.43, "r²SCAN": 0.34}, "barrier_rests_on_an_extended_curve_in": "HSE06, DD-r²SCAN, HISS and r²SCAN", "barrier_on_the_curves_eV": {"HSE06": 0.01, "DD-r²SCAN": 0.0, "HISS": 0.0, "r²SCAN": 0.05}, "Marcus's_barrier_eV": {"HSE06": 0.02, "DD-r²SCAN": 0.0, "HISS": 0.01, "r²SCAN": 0.09}, "absorbed_light_that_frees_the_carrier_eV": {"HSE06": 2.55, "DD-r²SCAN": 3.01, "HISS": 3.17, "r²SCAN": 1.46}, "doubts_on_the_cross_section": "A value over 1.4e-14 cm² passes what s-wave scattering allows at 300 K, so it only shows that the capture is very fast.", "direct_multiphonon_cross_section_at_300_K_cm²": {"HSE06": 1.7e-12, "DD-r²SCAN": 2.2e-12, "HISS": 1.8e-12, "r²SCAN": 2.7e-13}, "its_range_among_the_hybrids_in_decades": 0.1, "in_HSE06": {"coupling_eV_per_u½Å": 0.059, "coupling_taken_at": "Mg_Hf–Sc_Hf(0)", "Sommerfeld_factor_at_300_K": 15.0, "coefficient_at_300_K_cm³_per_s": 1.1e-05, "cross_section_cm²": {"150 K": 3.9e-12, "450 K": 1e-12}, "its_activation_energy_near_300_K_eV": -0.03}}, "agreement_between_methods": {"the_level_lies": {"in the gap's lower half": "HSE06, DD-r²SCAN, HISS and r²SCAN"}, "the_lower_barrier_on_the_curves_is": {"the hole's": "HSE06, DD-r²SCAN, HISS and r²SCAN"}, "the_electron's_capture_is": {"inverted": "HSE06, DD-r²SCAN, HISS and r²SCAN"}, "the_hole's_capture_is": {"not inverted": "HSE06, HISS and r²SCAN", "inverted": "DD-r²SCAN"}, "range_of_λ_among_the_hybrids_as_percent_of_its_mean": 19}, "atoms_in_HSE06": {"orbital_that_takes_the_carrier": "By Löwdin's projections at x = 0.5 and one k-point, which can make like atoms differ, it has 36% on O1 (mostly p), 32% on O2 (mostly p), 8% on O12 (mostly p) and 7% on O13 (mostly p), and 4% on the half of the atoms that is furthest from the defect.", "bonds_and_near_distances_that_change_most_Å_from_0_to_-1": ["O1–Mg1 2.276 → 2.056", "O2–Mg1 2.475 → 2.295", "O2–O1 1.313 → 1.456", "Hf1–O1 2.337 → 2.202", "Hf2–O2 2.303 → 2.184", "O9–Mg1 2.195 → 2.291"], "columns": "atom | place at x = 0, in Å from the defect's middle | move to x = 1, in Å | moments at x = 0 and 1, in μB | Bader charges likewise", "nearest_atoms": ["Mg1 | -0.78 -1.53 0.73 | 0.10 0.07 0.03 | 0.01 0.00 | 1.77 1.77", "Sc1 | -0.25 0.95 -1.93 | -0.01 -0.01 0.01 | 0.00 0.00 | 2.17 2.16", "O1 | 0.47 0.34 1.10 | 0.03 -0.13 -0.14 | 0.43 0.00 | -0.43 -0.77", "O2 | 0.47 -0.11 2.33 | -0.04 -0.12 0.01 | 0.39 0.00 | -0.49 -0.79", "O3 | -1.32 -2.82 -0.66 | 0.02 0.03 0.01 | 0.00 0.00 | -1.45 -1.44", "O4 | 0.98 -0.61 -2.48 | -0.01 -0.01 0.00 | 0.00 0.00 | -1.37 -1.37", "O5 | -0.87 2.40 -3.26 | 0.00 0.00 0.00 | 0.00 0.00 | -1.40 -1.40", "O6 | 1.11 -2.29 1.13 | 0.02 -0.11 0.00 | 0.02 0.00 | -1.40 -1.39", "O7 | -1.74 -2.86 2.02 | 0.01 0.01 0.01 | 0.00 0.00 | -1.44 -1.44", "O8 | 1.52 1.90 -1.38 | -0.02 -0.01 0.00 | 0.00 0.00 | -1.37 -1.37", "O9 | -1.62 -0.21 -0.80 | -0.06 0.03 -0.04 | 0.01 0.00 | -1.45 -1.44", "O10 | -1.34 -0.16 -3.48 | 0.01 0.00 -0.01 | 0.00 0.00 | -1.40 -1.40", "Hf1 | 2.43 1.39 0.40 | -0.12 -0.04 0.05 | 0.00 0.00 | 2.74 2.76", "O11 | -1.25 2.46 -0.60 | -0.01 0.01 0.00 | 0.00 0.00 | -1.40 -1.40", "O12 | 1.13 2.81 1.10 | 0.01 0.07 0.00 | 0.06 0.00 | -1.33 -1.36", "O13 | 0.62 2.01 3.72 | 0.01 0.05 0.02 | 0.05 0.00 | -1.34 -1.36", "Hf2 | 1.97 -1.75 2.94 | -0.06 0.02 -0.03 | 0.01 0.00 | 2.74 2.75"]}, "curves_in_HSE06": {"columns": "x | Q in u½Å | the cell's energy in eV above its own minimum, of Mg_Hf–Sc_Hf(0) | of Mg_Hf–Sc_Hf(-1). Brackets mark a point that the curve leaves out, as one charge's electrons are changing their state there or before it, and a dash one that wasn't obtained.", "points": ["-1.35 | -4.50 | 2.615 | 7.226", "-1.01 | -3.38 | 1.415 | 5.268", "-0.68 | -2.28 | 0.616 | 3.652", "-0.36 | -1.19 | 0.162 | 2.359", "0.00 | 0.00 | 0.000 | 1.268", "0.25 | 0.83 | 0.071 | 0.709", "0.50 | 1.67 | 0.263 | 0.314", "0.75 | 2.50 | 0.529 | 0.078", "1.00 | 3.34 | (0.762) | 0.000", "1.33 | 4.45 | (0.971) | 0.139", "1.69 | 5.66 | (1.417) | 0.600", "2.06 | 6.88 | – | 1.400", "2.45 | 8.17 | – | 2.597"]}, "host_crystal": {"primitive_cell_Å": ["5.1136 0.0000 -0.0068", "0.0000 5.1816 0.0000", "-0.8647 0.0000 5.2237"], "supercell_matrix": [[-1, 2, -1], [1, 2, 1], [2, -1, -1]], "nearest_image_Å": 12.4, "means_over_directions_in_r²SCAN": {"optical_permittivity": 4.55, "static_permittivity": 17.6, "mean_longitudinal_optical_phonon_meV": 83}, "masses_of_one_band_and_valley_in_HSE06": {"electron": {"density_of_states": 1.6, "harmonic_mean": 1.3}, "hole": {"density_of_states": 3.1, "harmonic_mean": 2.7}}}, "notes_on_the_results": {"notes_with_values_in_HSE06_unless_they_name_another_method": ["When the lowest Mg_Hf–Sc_Hf(0) was given an electron, it relaxed to a state 0.15 eV above the lowest Mg_Hf–Sc_Hf(-1)."]}, "run_times": ["HSE06 relaxation and search for lower electronic states in our DFT code, 4 runs (144 atoms): 31 to 45 s each on one H100.", "HSE06 in our DFT code: both charges' relaxations, the points of both curves, and the searches for lower electronic states (144 atoms): 232 s on one H100.", "HSE06 relaxation of the perfect supercell, and band edges in the primitive cell, in our DFT code (144 atoms): 19 s on one H200.", "HSE06 electron–phonon couplings with the band edges in our DFT code (144 atoms): 171 s on one H100.", "DD-r²SCAN in our DFT code: both charges' relaxations, the points of both curves, and the searches for lower electronic states (144 atoms): 350 s on one H100.", "DD-r²SCAN relaxation of the perfect supercell, and band edges in the primitive cell, in our DFT code (144 atoms): 17 s on one H200.", "HISS in our DFT code: both charges' relaxations, the points of both curves, and the searches for lower electronic states (144 atoms): 310 s on one H100.", "HISS relaxation of the perfect supercell, and band edges in the primitive cell, in our DFT code (144 atoms): 49 s on one H200.", "r²SCAN in our DFT code: both charges' relaxations, the points of both curves, and the searches for lower electronic states (144 atoms): 1,209 s on 32 vCPUs (Intel Xeon 6975P-C).", "r²SCAN relaxation of the perfect supercell, and band edges in the primitive cell, in our DFT code (144 atoms): 20 s on 32 vCPUs (AMD EPYC)."]}